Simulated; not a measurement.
{"formula": "Sn2Se3", "space_group": "P-3m1", "property": "orbital make-up of the electronic states", "method": {"name": "r²SCAN+rVV10, with Löwdin's projections of the states", "program": "our DFT code", "known_error": "In our tests on 61 crystals, our DFT code and VASP agreed within 0.05 eV on a centre and 1 point on a share nine times in ten, but another choice of orbitals often changes a share by 10 to 60% of itself, and typically moves a centre by 0.1 eV, or by 0.3 for an early metal's d and 0.7 for a metal's p."}, "notes": ["Our DFT code projects the states on free atoms' orbitals, made orthogonal by Löwdin's method, and our own script averages over energy, so counts and shares are approximate.", "A shell's centre is the mean energy of the middle 80% of its filled states, over all its element's atoms, and its marks are the means around their 10% and 90% points. Its count includes its share of the bonds, so a formally empty shell has one too.", "Energies are from the Fermi level, and states are counted down to −17 eV. A shell may have gaps between its marks, so its centre is a mean and needn't be a level. Weight in a distant band can pull a mark far out, and the centre too.", "Densities of states are of both spins, and are converged to about 5%, except beside narrow peaks and in dips. Those at the Fermi level are averaged over about 0.1 eV, so beside a steep edge they take in its tail.", "The rest of the states lies in shells that aren't named, such as most elements' outer s, or in no orbital, as between the atoms.", "These states are calculated without spin–orbit coupling, which would split Se 4p and Sn 5p."], "caution": "The crystal's structure or ground state is in some doubt; see the notes after the results.", "values": {"filled_shells": {"Sn 5s": {"electrons_per_atom": 1.6, "centre_eV": -7.03, "lower_mark_eV": -11.4, "upper_mark_eV": -1.2}, "Sn 5p": {"electrons_per_atom": 2.0, "centre_eV": null, "lower_mark_eV": null, "upper_mark_eV": -2.1}, "Se 4p": {"electrons_per_atom": 4.4, "centre_eV": -3.44, "lower_mark_eV": -6.8, "upper_mark_eV": -1.6}}, "states_at_the_fermi_level_per_eV_per_atom": 0.32, "mean_states_per_eV_per_atom_in_ranges_from_the_fermi_level": {"−1.5 to 0 eV": 0.22, "−0.3 to 0 eV": 0.24, "0 to 0.3 eV": 0.53, "0 to 1.5 eV": 0.27}, "shares_at_the_fermi_level_percent": {"Se 4p": 55, "Sn 5s": 30, "Sn 5p": 10, "the rest": 5}, "states_at_the_fermi_level_per_eV_per_atom_of_its_element": {"Sn 5s": 0.24, "Sn 5p": 0.078, "Se 4p": 0.3}}, "structure": {"cell": {"a": 3.993, "c": 9.462}, "sites": [["Sn", "2d", "1/3", "2/3", 0.1905], ["Se", "1a", 0, 0, 0], ["Se", "2d", "1/3", "2/3", 0.653]], "relaxed_in": "r²SCAN+rVV10", "starting_structure": "a calculated one from the Alexandria database"}, "ground_state": {"method": "r²SCAN+rVV10", "program": "our DFT code", "energy_above_hull_meV_per_atom": 24, "magnetic_order": "none"}, "notes_on_the_results": {"notes": ["Part of Sn 5p lies far down, among the s bands, which pull its lower mark down to −13.9 eV, and can pull its centre too, which comes out at −5.42 eV, so neither is given as a value.", "Within 1.5 eV of the Fermi level the density of states, per eV and atom and averaged over about 0.1 eV, is highest (0.74) at +0.40 eV. It stays above half of that from +0.08 to +0.62 eV. Unaveraged, it is under 0.002, as in a gap or a very light band, from about +1.02 to +1.32 eV.", "The remaining notes are on the crystal's structure and ground state.", "Another structure of this formula, one built by analogy with a form of Sn₂S₃, in space group Pnma, lies 19 meV per atom below the crystal."]}, "run_times": {"this_property": ["Our DFT code, r²SCAN+rVV10 single point with density of states (5 atoms, 400 k-points, 2,527-point k-mesh for the density of states): 8 s on 16 vCPUs (AMD EPYC)."]}}